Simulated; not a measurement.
{"formula": "SrPtO3", "space_group": "P6_3mc", "property": "refractive index and optical absorption", "method": {"name": "r²SCAN by independent particles, moved to HSE06's gap, without excitons, local fields, phonons or spin–orbit coupling", "program": "dft", "known_error": "In our tests on 54 crystals with direct gaps over 1.2 eV, it missed the refractive index measured below the gap by 3% on average, while Abbe numbers were about a quarter too high, and absorption near the edge was often only half the measured."}, "notes": ["If p, d or f levels of Pt form a band edge, spin–orbit coupling mixes them, which can brighten a weak or forbidden transition, though not one that parity forbids.", "If this gap lies between the filled and the empty d levels of Pt, excitations within that shell can absorb light far below it.", "The onsets share the error of HSE06's gap. We have no test on such crystals, and in our tests on nine compounds of Pd, Pt or Ir without moments, none an oxide, fluoride or chloride, HSE06 missed the measured gap by 0.3 eV on average, either way.", "The remaining notes are on the crystal's structure and ground state.", "In our tests on compounds of Rh, Ir, Pd, Pt or Au with oxygen or a halogen, the gap in r²SCAN was typically 30 to 50% narrower than HSE06's, which may itself be too wide.", "With spin–orbit coupling a gap in r²SCAN is usually too narrow, so it needn't be nearer the real one than the gap without."], "caution": "Some of these results are doubtful; see the notes after them.", "values": {"refractive_index_at_long_wavelengths": 2.16, "electronic_permittivity": 4.66, "refractive_index_at_589_nm": 2.23, "refractive_index_at_589_nm_by_polarisation": {"across c": 2.12, "along c": 2.43}, "birefringence_at_long_wavelengths": 0.289, "birefringence_at_589_nm": 0.315, "abbe_number": 24, "onset_of_direct_absorption_at_1_per_μm_eV": 4.16, "onset_above_band_gap_eV": 0.5, "onset_of_direct_absorption_at_10_per_μm_eV": 4.52, "direct_absorption_at_589_nm_per_μm": 0, "efficiency_of_an_ideal_solar_cell_0.5_μm_thick_by_direct_absorption_percent": 0.0}, "structure": {"cell": {"a": 5.498, "c": 5.543}, "sites": [["Sr", "2b", "1/3", "2/3", 0], ["Pt", "2a", 0, 0, 0.0983], ["O", "6c", 0.1552, 0.8448, 0.346]], "relaxed_in": "r²SCAN", "starting_structure": "a calculated one from the Alexandria database"}, "ground_state": {"method": "r²SCAN", "program": "dft", "energy_above_hull_meV_per_atom": 67, "magnetic_order": "none"}, "notes_on_the_results": {"notes": ["Every transition is moved up by 1.38 eV, which makes the least direct gap 3.80 eV, as in HSE06. The band gap in HSE06 is 3.66 eV, and without phonons nothing is absorbed between the two.", "The transition across r²SCAN's least direct gap, at M, is forbidden or nearly so: its Kane energy 2|p|²/m is under 0.01 eV. The first transition at that point whose mean Kane energy is 1 eV or more lies 1.78 eV higher.", "Direct absorption that is under 1 per μm, but can still matter in a thick piece, begins at the least direct gap of 3.80 eV.", "The polarisations' onsets lie close together: their spread, from where one reaches 1 per μm to where all do, is 0.01 eV.", "Up to 11 eV, the mean ε₂, smoothed by 0.1 eV, has peaks of 2.4 at 4.9 eV, 9.7 at 6.1 eV and 4.2 at 9.4 eV.", "Spin–orbit coupling, which is left out, narrows the least direct gap by 0.15 eV, and may move the onsets by as much.", "The remaining notes are on the crystal's structure and ground state.", "The crystal lies 67 meV per atom above another structure of this formula, one built by analogy with a form of CaPtO₃, in space group Cmcm."]}, "run_times": {"this_property": ["HSE06 single point with band energies (10 atoms, 100 k-points, bands at 5 k-points): 26 s on 16 vCPUs (AMD EPYC).", "r²SCAN single point with independent-particle optics (10 atoms, 5×5×5 k-mesh, 98 bands, k·p interpolation between the k-points): 99 s on 4 vCPUs (AMD EPYC).", "r²SCAN single point with independent-particle optics (10 atoms, 5×5×5 k-mesh, 1 k-point for the optics, 35 empty bands): 9 s on 4 vCPUs (AMD EPYC).", "Together these used 14 vCPU-minutes."]}}